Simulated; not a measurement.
{"formula": "MoO3", "space_group": "P2_1/m", "property": "point defect", "of": {"defect": "Ni on Mo's site"}, "method": {"name": "DD-RSH-CAM supercell at one k-point, with the atoms relaxed from where r²SCAN+rVV10 left them after a search in PBEsol, and corrected for its size, with r²SCAN+rVV10's changes of energy in a larger supercell of 144 atoms", "program": "VASP 6.6.1, with our DFT code for the band gap and the permittivities, and pydefect 0.10.1 for the correction", "known_error": "Only four levels of V to Ni in semiconductors were checked, which were 0.5 eV from measured ones on average and up to 1.2; those tests had no larger supercell and no relaxation in the hybrid."}, "notes": ["Charges from +2 to −4 were calculated, in a supercell of 72 atoms whose images lie 9.6 Å apart. There, at one mean-value k-point, away from Γ, VASP relaxed 48 defect structures with PBEsol, and then, with r²SCAN+rVV10, the best at each charge that the defect held. A relaxation stops, often at its first step in the second functional, once it is predicted to gain under 4 meV more in the first or 8 meV in the second, and that gain is counted. One that runs out of steps may have up to 50 meV left. The size correction (after Kumagai and Oba) uses a static permittivity of 6 to 29 by axis.", "Where Ni has a partly filled d or f shell, its levels are less sure, since its starting structures and spins are r²SCAN's, and a hybrid too can misplace such a shell.", "Only the nearest neighbours are listed, so longer bonds may be left out.", "The remaining notes are on the crystal's structure and ground state.", "The gap in r²SCAN+rVV10 is typically 20 to 30% too narrow, by our tests."], "caution": "Some of these results are doubtful; see the notes after them.", "values": {"host_band_gap_eV": 4.67, "stable_charges": [1, 0, -1, -3], "further_charges_may_be_stable": true, "transition_levels": [{"charges": "+1/0", "above_valence_band_eV": 0.97, "below_conduction_band_eV": 3.7}, {"charges": "0/-1", "above_valence_band_eV": 2.24, "below_conduction_band_eV": 2.43}, {"charges": "-1/-3", "above_valence_band_eV": 4.12, "below_conduction_band_eV": 0.55}], "capture_of_a_carrier": {"charge_before": 0, "captures": "electron", "zero_phonon_line_eV": 2.43, "relaxation_energy_eV": 1.7, "mean_phonon_energy_meV": 121, "huang_rhys_factor": null, "classical_barrier_to_nonradiative_capture_eV": 0.08, "emission_peak_if_radiative_eV": null, "emission_width_at_300_K_eV": null}}, "structure": {"cell": {"a": 3.906, "b": 3.677, "c": 7.076, "beta": 103.56}, "sites": [["Mo", "2e", 0.1672, 0.25, 0.2102], ["O", "2e", 0.2275, 0.25, 0.4517], ["O", "2e", 0.5961, 0.25, 0.1778], ["O", "2e", 0.9438, 0.25, 0.8674]], "relaxed_in": "r²SCAN+rVV10", "starting_structure": "a calculated one from the Materials Project"}, "ground_state": {"method": "r²SCAN+rVV10", "program": "our DFT code", "energy_above_hull_meV_per_atom": 24, "magnetic_order": "none"}, "notes_on_the_results": {"notes": ["VASP then relaxed the perfect cell and seven of the defect's structures in DD-RSH-CAM, on the same lattice but without dispersion forces. The perfect cell's atoms moved by up to 0.10 Å, which gained 1.70 eV, and the defect's structures were given the same moves beforehand. The valence-band top is the perfect cell's highest level, moved by r²SCAN's step from its k-point to the true top. The gap of 4.67 eV is DD-RSH-CAM's by our DFT code on r²SCAN's structure, plus the 0.50 eV by which relaxing widened it at the cell's k-point. DD-RSH-CAM's share of exact exchange falls from 100% at short range to 20% at long range, which is the inverse of the crystal's electronic permittivity, and is half way between at 0.3 Å. Where a band edge is made of d levels whose shell isn't full, DD-RSH-CAM's gap can be far too wide: by 1 to 3 eV in the monoxides from MnO to NiO (Liu et al., 2020, J. Phys.: Condens. Matter 32, 015502). In our tests it is 0.7 eV too wide in TiO₂, whose shell is empty, and in LiCoO₂, whose cobalt has no moment, it is 6.5 eV where HSE06 gives 4.2.", "A charge of −4 isn't counted, since its last carriers may belong to the host, and stay near the defect only in so small a cell. But it may be a real state of the defect.", "With r²SCAN+rVV10, VASP also relaxed the states that are stable or nearly so in a larger supercell, of 144 atoms whose images lie 12.2 Å apart, and corrected them likewise. That changed their energies by −0.04 eV at +1, −0.05 eV at 0, −0.01 eV at −1, −0.03 eV at −2 and −0.16 eV at −3. DD-RSH-CAM wasn't run in that cell, and its energies at those charges are given the same changes. A still larger cell might move a level by up to as much again, either way.", "As the Fermi level rises through the gap, the defect's charge seems to go from +1 to 0, then −1, then −3, then −4. (+1/0) lies 0.97 eV above the valence-band top and 3.70 eV below the conduction-band bottom. (0/−1) lies 2.24 eV above the valence-band top and 2.43 eV below the conduction-band bottom. (−1/−3) lies 4.12 eV above the valence-band top and 0.55 eV below the conduction-band bottom. It takes more than one electron at once (negative U), and there the charge −2 lies 0.14 eV higher. (−3/−4) isn't settled, and came out 4.30 eV above the valence-band top and 0.37 eV below the conduction-band bottom.", "Counting from the valence-band top, the study from r²SCAN+rVV10's energies, in HSE06's gap of 3.3 eV, has (+1/0) at 1.17 eV; (0/−1) at 2.30 eV; (−1/−2) at 2.67 eV; (−2/−3) at 3.12 eV. That puts (+1/0) 2.11 eV, (0/−1) 0.99 eV, (−1/−2) 0.62 eV and (−2/−3) 0.17 eV below HSE06's conduction-band bottom.", "At a charge of −4, with four unpaired electrons and 87% of the atoms' spin on one Ni, one Mo and one O, it has 5 O at 1.88 to 2.21 Å, where Mo had 5 O at 1.63 to 2.30 Å. At a charge of −3, with three unpaired electrons and 95% of the atoms' spin on one Ni and one O, it has 5 O at 1.88 to 2.20 Å, where Mo had 5 O at 1.63 to 2.30 Å. At a charge of −1, with one unpaired electron and 64% of the atoms' spin on one Ni, it has 6 O at 1.96 to 2.07 Å, where Mo had 4 O at 1.63 to 1.93 Å, and lies 0.5 Å off the site, and one O atom has moved 1.3 Å off its site. At a charge of 0, with two unpaired electrons and 87% of the atoms' spin on one Ni, it has 6 O at 1.85 to 2.16 Å, where Mo had 4 O at 1.63 to 1.93 Å, and lies 0.7 Å off the site, and 2 O atoms have moved 0.7 to 0.9 Å off their sites. At a charge of +1, with one unpaired electron and 80% of the atoms' spin on one Ni and two O, it has 5 O at 1.82 to 2.16 Å, where Mo had 4 O at 1.63 to 1.93 Å (of which 1 O is now 2.23 Å away), and lies 0.7 Å off the site, and 2 O atoms have moved 0.7 to 0.9 Å off their sites.", "The defect's own relaxation in DD-RSH-CAM gained 0.29 eV at +2, 0.82 eV at +1, 0.85 eV at 0, 1.18 eV at −1, 0.76 eV at −2, 0.85 eV at −3 and 1.17 eV at −4.", "At a charge of 0 the defect can capture an electron from the conduction-band bottom, which frees 2.43 eV. The atoms then move, by 3.8 amu^½ Å in mass-weighted distance, and give 1.70 eV to phonons, so the emission peaks at 0.73 eV. Of that relaxation, 0.27 eV is the correction for the cell's size, mostly for the ions' polarisation beyond it. The motion and its forces are only those within the cell. By the forces that set off that motion, the phonons' mean energy is 121 meV, and so the Huang–Rhys factor is 14. That makes the band 1.07 eV wide at half its height in the cold, and 1.08 eV at 300 K. The two states' parabolas cross 0.08 eV up, which is the classical barrier to capture without light. Any error in DD-RSH-CAM's gap passes into these energies. Stiff modes rule the phonons' mean energy, and far softer ones the atoms' motion, so that Huang–Rhys factor can't be trusted. This isn't the light of a transition within Ni's own d or f shells, which wasn't calculated. By these energies so much of what the capture frees goes to phonons that it would hardly give light, so its peak and width are only for information. This hybrid's light wasn't checked against measurement.", "The remaining notes are on the crystal's structure and ground state.", "The crystal lies 24 meV per atom above another structure of this formula, in space group P2_1/c."]}, "run_times": {"this_property": ["Our DFT code, r²SCAN DFPT permittivity and Born charges with their ground state (8 atoms, 90 k-points, further k-points of its own for the field's response): 7 s on 16 vCPUs (AMD EPYC).", "Our DFT code, RPA@r²SCAN dielectric matrix at one q-point with its ground state (8 atoms, 9 k-points, 887 empty bands, 150 eV screening cutoff): 9 s on 4 vCPUs (AMD EPYC).", "Our DFT code, DD-RSH-CAM single point (8 atoms, 90 k-points): 23 s on 16 vCPUs (AMD EPYC).", "Our DFT code, DD-RSH-CAM's screened stand-in single point with band energies (8 atoms, 90 k-points, bands at 7 k-points): 50 s on 16 vCPUs (AMD EPYC).", "Our DFT code, r²SCAN single point, 2 runs (8 atoms): 6 s (90 k-points) and 10 s (384 k-points) on 4 vCPUs (AMD EPYC).", "Our DFT code, r²SCAN single point with band energies, 4 runs (8 atoms): from 7 s (90 k-points, bands at 32 k-points) to 10 s (192 k-points, bands at 4 k-points) on 4 vCPUs (AMD EPYC), summing to 33 s.", "Our DFT code, HSE06 single point with band energies (8 atoms, 90 k-points, bands at 7 k-points): 35 s on 16 vCPUs (AMD EPYC).", "Our DFT code, r²SCAN DFPT Γ-point phonons, permittivity and Born charges with their ground state (8 atoms, 90 k-points, further k-points of its own for the field's response): 23 s on 4 vCPUs (Intel Xeon 6975P-C).", "pydefect, finite-size charge corrections, 56 runs: 2 to 4 s each on 4 vCPUs, summing to 2.2 min.", "Its runs, timed or not, include those on the perfect crystal, and the semilocal search for the defect's structures."]}}